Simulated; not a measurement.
{"formula": "La2CrSbO7", "space_group": "Imma", "property": "relaxed structure and formation energy", "method": {"name": "r²SCAN+U (U = 1 eV on Cr)", "program": "dft", "known_error": "On oxides and halides with a U in our tests, it missed measured formation enthalpies by 0.03 eV per atom and volumes by 1% on average. Its competing phases and elements may have used one too. Put on one zero, their energies agreed within 0.13 meV per atom in nine of ten, but about one magnetic run in fifty ended in another state."}, "notes": ["A learned potential took the relaxation's first steps, and DFT finished it. No distortion of lower symmetry was looked for, except any that an order of spins or orbitals brings, so the crystal may be unstable against one.", "The values with spin–orbit coupling rest on a further run, with no atom moved and the spins started along c. All the others leave it out.", "The hull is built from a list of measured and predicted phases of these elements, in the same method. Most of those were relaxed by a learned potential and then loosely by DFT, which in a few left the potential's cell as it was.", "The energies of the metals with a U, and of O₂, F₂ and Cl₂, each have a shift that is fitted to measured formation enthalpies.", "A label such as La1 counts that element's sites, in the structure's order.", "Our list of phases has no other structure of this formula, so none was compared.", "In our tests on oxides, the gap in r²SCAN with a U missed measured ones by 0.5 eV on average, and was about as often too wide as too narrow.", "r²SCAN+U can choose the wrong magnetic order, or give one to a crystal that really has none."], "caution": "Some of these results are doubtful; see the notes after them.", "values": {"formation_energy_eV_per_atom": -2.885, "energy_above_hull_meV_per_atom": 30, "band_gap_eV": 1.94, "gap_is_direct": false, "least_direct_gap_eV": 2.35, "density_g_per_cm3": 6.39, "volume_Å3_per_atom": 13.3, "magnetic_order": "ferromagnetic", "kind_of_order_is_decided_in_this_method": false, "net_moment_μB_per_formula_unit": 3.0, "formation_energy_with_spin_orbit_eV_per_atom": -2.882, "band_gap_with_spin_orbit_eV": 1.95, "dimensions_of_bonding": 3, "is_polar": false, "nearest_neighbours_Å": {"Sb–O": 1.99, "Cr–O": 2.05, "La–O": 2.27}, "neighbours": {"La1": "8 O (2 at 2.30, 2 at 2.57 and 4 at 2.64 Å)", "La2": "8 O (2 at 2.27, 4 at 2.60 and 2 at 2.63 Å, the nearest two 180° apart)", "Cr": "6 O (2 at 2.05 and 4 at 2.06 Å) [CrO₆ octahedron, angles 84 to 96°]", "Sb": "6 O (4 at 1.99 and 2 at 2.02 Å) [SbO₆ octahedron, angles 85 to 95°]", "O1": "4 La (2 at 2.27 and 2 at 2.30 Å)", "O2": "2 Sb at 2.02 Å (135° apart) and 2 La at 2.63 Å", "O3": "2 Cr at 2.05 Å (131° apart) and 2 La at 2.57 Å", "O4": "1 Sb at 1.99 Å, 1 Cr at 2.06 Å (Sb–O–Cr 134°) and 2 La at 2.60 and 2.64 Å"}, "shortest_distances_of_other_pairs_Å": {"La–La": 3.72, "La–Cr": 3.72, "La–Sb": 3.72, "Cr–Sb": 3.72, "Cr–Cr": 3.73, "Sb–Sb": 3.74}, "lowest_mixture_of_other_formulas": [{"formula": "LaSbO4", "space_group": "P2_1/c", "share_of_atoms": 0.545, "formation_energy_eV_per_atom": -2.679, "structure_is_from": "the Materials Project"}, {"formula": "LaCrO3", "space_group": "Pnma", "share_of_atoms": 0.455, "formation_energy_eV_per_atom": -3.199, "structure_is_from": "the Materials Project"}], "energy_above_that_mixture_meV_per_atom": 30}, "structure": {"cell": {"a": 7.464, "b": 7.478, "c": 10.488}, "sites": [["La", "4a", 0, 0, 0], ["La", "4c", 0.25, 0.25, 0.25], ["Cr", "4d", 0.25, 0.25, 0.75], ["Sb", "4b", 0, 0, 0.5], ["O", "4e", 0, 0.25, 0.1276], ["O", "4e", 0, 0.25, 0.4263], ["O", "4e", 0, 0.25, 0.8315], ["O", "16j", 0.1956, 0.0454, 0.6248]], "relaxed_in": "r²SCAN+U (U = 1 eV on Cr)", "before_relaxation": {"source": "a guess, made by putting other elements into another crystal's structure, and relaxing or resizing it with learned potentials", "space_group": "Imma", "cell": {"a": 7.443, "b": 7.472, "c": 10.481}, "sites": [["La", "4a", 0, 0, 0], ["La", "4c", 0.25, 0.25, 0.25], ["Cr", "4d", 0.25, 0.25, 0.75], ["Sb", "4b", 0, 0, 0.5], ["O", "4e", 0, 0.25, 0.1274], ["O", "4e", 0, 0.25, 0.426], ["O", "4e", 0, 0.25, 0.8303], ["O", "16j", 0.1963, 0.0457, 0.6249]]}}, "notes_on_the_results": {"notes": ["Through its 8 O, La1 shares edges with 6 La, 4 Cr and 2 Sb. Through its 8 O, La2 shares edges with 6 La, 2 Cr and 4 Sb. Through its 6 O, Cr shares edges with 6 La, and corners with 2 Cr (Cr–O–Cr 131°) and 4 Sb. Through its 6 O, Sb shares edges with 6 La, and corners with 4 Cr and 2 Sb (Sb–O–Sb 135°).", "The formation energy is relative to double hcp La, Cr's fitted energy, rhombohedral Sb and O₂'s fitted energy.", "The relaxed crystal is itself among the listed phases, one built by analogy with a form of Gd₂CrSbO₇.", "The magnetic order is undecided, since the lowest states are too close to rank with confidence.", "The gap depends on the order: in r²SCAN+U and on the same k-points, another state, with opposed spins and no net moment, has a gap that is 0.15 eV wider.", "Occupations of the d shells' natural orbitals, out of 1 for each spin, with U = 1 eV on Cr: Cr, majority 0.98 × 3, 0.32, 0.27 and minority 0.23, 0.21, 0.09, 0.08, 0.06.", "The band gap is indirect, from the zone-boundary point k = (0, 0, 1) to Γ. Both edges of the gap belong to the majority spin. The least direct gap within one spin lies at the zone-boundary point k = (0, 0.5, 0.5). Here k is in the reciprocal axes of the conventional cell."]}, "run_times": {"relaxation_and_ground_state": ["The learned potential PET-OMat, first guess at the structure, which DFT may not use (22 atoms): 14 s on 4 vCPUs (AMD EPYC).", "r²SCAN+U single point, 7 runs (22 atoms): from 10 s (3×3×3 k-mesh, spin-polarised, light settings) to 29 s (4×4×4 k-mesh, spin-polarised, light settings) on 4 vCPUs (AMD EPYC), summing to 2.4 min.", "r²SCAN+U single point, 12 runs (spin-polarised): from 12 s (44 atoms, 24 k-points, light settings) to 72 s (88 atoms, 32 k-points) on 16 vCPUs (AMD EPYC), summing to 5.4 min.", "r²SCAN+U relaxation (22 atoms, 3×3×3 k-mesh, spin-polarised, 5 steps): 13 s on 16 vCPUs (AMD EPYC).", "r²SCAN+U single point with band energies, 3 runs (22 atoms, spin-polarised): from 10 s (3×3×3 k-mesh, bands at 12 k-points) to 29 s (128 k-points, bands at 54 k-points) on 16 vCPUs (AMD EPYC), summing to 59 s.", "r²SCAN+U+SOC single point with band energies (22 atoms, 3×3×3 k-mesh, bands at 12 k-points): 83 s on 16 vCPUs (AMD EPYC).", "Together these used 2.3 vCPU-hours."]}}